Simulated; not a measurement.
{"formula": "KBaSiO3(OH)", "space_group": "P2_1", "property": "electric field gradients and quadrupole couplings", "method": {"name": "r²SCAN", "program": "dft", "known_error": "In our tests on 74 crystals, 83 quadrupole couplings of various elements lay typically 10% from the measured ones, and within 25% four times in five, though small ones can be far off."}, "notes": ["The gradients are for atoms at rest. Vzz is the tensor's principal value of largest size. A coupling is the size of eQVzz/h, for the isotope's tabulated quadrupole moment Q (Stone, IAEA, INDC(NDS)-0833, 2021). A site's number counts its element's sites in the structure's order.", "Our tests had no ²H. Where water or a CH₃, NH₃ or NH₄ group turns, a measured coupling is an average, and can be far smaller.", "The remaining notes are on the crystal's structure and ground state.", "The gap in r²SCAN is typically 20 to 30% too narrow, by our tests."], "structure": {"cell": {"a": 5.805, "b": 8.069, "c": 5.948, "beta": 118.6}, "sites": [["K", "2a", 0.1281, 0, 0.3014], ["Ba", "2a", 0.4811, 0.2534, 0.9989], ["H", "2a", 0.0129, 0.2836, 0.4459], ["Si", "2a", 0.2056, 0.5181, 0.3789], ["O", "2a", 0.009, 0.6746, 0.3283], ["O", "2a", 0.0143, 0.3436, 0.2988], ["O", "2a", 0.3436, 0.5171, 0.1989], ["O", "2a", 0.4109, 0.5007, 0.6821]], "relaxed_in": "r²SCAN", "starting_structure": "a calculated one from the Materials Project"}, "values": {"sites": {"K": {"Vzz_1e21_V_per_m2": 1.77, "asymmetry": 0.68, "Vzz_axis": "at 74° to its shortest bond (to O)", "isotope": "39K", "quadrupole_coupling_size_MHz": 2.58, "highest_NQR_line_MHz": 1.39}, "Ba": {"Vzz_1e21_V_per_m2": -12.0, "asymmetry": 0.36, "isotope": "137Ba", "quadrupole_coupling_size_MHz": 68.3, "highest_NQR_line_MHz": 34.9}, "H": {"Vzz_1e21_V_per_m2": 2.54, "asymmetry": 0.08, "isotope": "2H", "quadrupole_coupling_size_MHz": 0.176, "highest_NQR_line_MHz": 0.135}, "Si": {"Vzz_1e21_V_per_m2": 3.78, "asymmetry": 0.35}, "O1": {"Vzz_1e21_V_per_m2": 4.5, "asymmetry": 0.24, "isotope": "17O", "quadrupole_coupling_size_MHz": 2.79, "highest_NQR_line_MHz": 0.826}, "O2": {"Vzz_1e21_V_per_m2": 10.3, "asymmetry": 0.59, "isotope": "17O", "quadrupole_coupling_size_MHz": 6.36, "highest_NQR_line_MHz": 1.8}, "O3": {"Vzz_1e21_V_per_m2": 3.86, "asymmetry": 0.37, "isotope": "17O", "quadrupole_coupling_size_MHz": 2.39, "highest_NQR_line_MHz": 0.698}, "O4": {"Vzz_1e21_V_per_m2": 4.03, "asymmetry": 0.26, "isotope": "17O", "quadrupole_coupling_size_MHz": 2.49, "highest_NQR_line_MHz": 0.738}}}, "ground_state": {"method": "r²SCAN", "program": "dft", "energy_above_hull_meV_per_atom": 22, "magnetic_order": "none"}, "run_times": {"this_property": ["r²SCAN single point with electric field gradients (16 atoms, 144 k-points): 38 s on 4 vCPUs (Intel Xeon)."]}}